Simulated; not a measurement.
{"formula": "MgCuZn4", "space_group": "Pmma", "property": "plasma frequency and Fermi velocity", "method": {"name": "r²SCAN", "program": "The DFT code and BoltzTraP2 26.3.1", "known_error": "In our tests on 28 metals, its plasma frequencies missed the measured ones by 13% in the median and were mostly too high, most of all in the magnets Fe and FeSn, at 1.7 and 2.6 times the measured."}, "notes": ["BoltzTraP2 interpolated the bands from 3654 irreducible k-points. The sums over the Fermi surface are at 300 K, without spin–orbit coupling. The plasma frequency is Drude's, unscreened. All electrons are taken to have one mean free path λ, which isn't calculated. Correlations that make electrons heavier are left out."], "structure": {"cell": {"a": 8.367, "b": 2.911, "c": 7.208}, "sites": [["Mg", "2e", 0.25, 0, 0.4497], ["Cu", "2e", 0.25, 0, 0.8179], ["Zn", "2a", 0, 0, 0], ["Zn", "2f", 0.25, 0.5, 0.1134], ["Zn", "4j", 0.0269, 0.5, 0.6825]], "relaxed_in": "r²SCAN", "starting_structure": "a calculated one from the Alexandria database"}, "values": {"plasma_frequency_eV": 7.05, "rms_fermi_velocity_1e5_m_per_s": 10.4, "resistivity_times_mean_free_path_1e-16_ohm_m2": 11.0, "lowest_plasma_frequency_eV": 6.84, "highest_plasma_frequency_eV": 7.19, "resistivity_times_mean_free_path_along_best_axis_1e-16_ohm_m2": 10.2, "resistivity_times_mean_free_path_along_worst_axis_1e-16_ohm_m2": 11.9}, "ground_state": {"method": "r²SCAN", "program": "dft", "energy_above_hull_meV_per_atom": 68, "magnetic_order": "none"}, "notes_on_the_results": {"notes": ["The plasma frequency is 7.19 eV along b, 7.12 along a and 6.84 along c, with a root mean square of 7.05. On their own k-mesh, these sums have 0.26 states per eV and atom at the Fermi level.", "The resistivity times λ is 10.2 × 10⁻¹⁶ Ω m² along b, 10.9 along a and 11.9 along c, with a harmonic mean of 11.0."]}, "run_times": {"this_property": ["r²SCAN single point with band energies, 11 runs (12 atoms, 240 k-points): from 9 s (bands at 90 k-points) to 41 s (bands at 1,344 k-points) on 16 vCPUs (AMD EPYC), summing to 4.4 min.", "BoltzTraP2, band interpolation and Boltzmann transport, 4 runs (12 atoms, 7 bands): from 11 s (90 irreducible k-points) to 17 s (1,344 irreducible k-points) on 4 vCPUs (AMD EPYC), summing to 53 s.", "BoltzTraP2, band interpolation and Boltzmann transport (12 atoms, 7 bands, 3,654 irreducible k-points): 58 s on 32 vCPUs (Intel Xeon).", "Together these used 1.7 vCPU-hours."]}}